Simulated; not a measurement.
{"formula": "Na3Tl5", "space_group": "I4/mmm", "property": "electric field gradients and quadrupole couplings", "method": {"name": "r²SCAN", "program": "dft", "known_error": "In our tests on 74 crystals, 83 quadrupole couplings of various elements lay typically 10% from the measured ones, and within 25% four times in five, though small ones can be far off."}, "notes": ["The gradients are for atoms at rest. Vzz is the tensor's principal value of largest size. A coupling is the size of eQVzz/h, for the isotope's tabulated quadrupole moment Q (Stone, IAEA, INDC(NDS)-0833, 2021). A site's number counts its element's sites in the structure's order.", "Spin–orbit coupling is left out, which can move the gradients at and beside Tl. In our tests it moved some heavy elements' by next to nothing, and Bi's in Bi₂Se₃ by over half.", "We haven't compared a gradient at Tl1 and Tl2 with measurement, so the known error doesn't cover it."], "caution": "Some of these results are doubtful; see the notes after them.", "structure": {"cell": {"a": 6.762, "c": 9.699}, "sites": [["Na", "2a", 0, 0, 0], ["Na", "4c", 0, 0.5, 0], ["Tl", "2b", 0, 0, 0.5], ["Tl", "8f", 0.25, 0.25, 0.25]], "relaxed_in": "r²SCAN", "starting_structure": "a calculated one, made by putting other elements into a structure from the Materials Project or the Crystallography Open Database and relaxing it with the learned potential PET-OMat"}, "values": {"sites": {"Na1": {"Vzz_1e21_V_per_m2": -0.37, "asymmetry": 0.0, "Vzz_axis": "along c", "isotope": "23Na", "quadrupole_coupling_size_MHz": 0.936, "highest_NQR_line_MHz": 0.468}, "Na2": {"Vzz_1e21_V_per_m2": 0.25, "asymmetry": 0.26, "Vzz_axis": "at right angles to c (towards a neighbouring Na)", "isotope": "23Na", "quadrupole_coupling_size_MHz": 0.632, "highest_NQR_line_MHz": 0.32}, "Tl1": {"Vzz_1e21_V_per_m2": 10.1, "asymmetry": 0.0}, "Tl2": {"Vzz_1e21_V_per_m2": -8.99, "asymmetry": 0.82}}}, "ground_state": {"method": "r²SCAN", "program": "dft", "energy_above_hull_meV_per_atom": 29, "magnetic_order": "none"}, "notes_on_the_results": {"notes": ["At Na1, a coarser mesh of k-points changes the gradient by 5%.", "At Tl1 and Tl2, a coarser mesh of k-points may change the gradient by up to a quarter, or by 0.04 × 10²¹ V/m² where it is small.", "Where the asymmetry is near 1, Vzz's sign and axis say little.", "The remaining notes are on the crystal's structure and ground state.", "Another structure of this formula, one from Alexandria in space group Cmmm, lies 10 meV per atom below the crystal."]}, "run_times": {"this_property": ["r²SCAN single point with electric field gradients (8 atoms, 12×12×12 k-mesh): 12 s on 16 vCPUs (Intel Xeon).", "r²SCAN single point with electric field gradients (8 atoms, 10×10×10 k-mesh): 11 s on 4 vCPUs (AMD EPYC).", "Together these used 3.9 vCPU-minutes."]}}